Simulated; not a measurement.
{"formula": "Cu5ZnGa2", "space_group": "P4/mmm", "property": "plasma frequency and Fermi velocity", "method": {"name": "r²SCAN", "program": "The DFT code and BoltzTraP2 26.3.1", "known_error": "In our tests on 28 metals, its plasma frequencies missed the measured ones by 13% in the median and were mostly too high, most of all in the magnets Fe and FeSn, at 1.7 and 2.6 times the measured."}, "notes": ["BoltzTraP2 interpolated the bands from 1224 irreducible k-points. The sums over the Fermi surface are at 300 K, without spin–orbit coupling. The plasma frequency is Drude's, unscreened. All electrons are taken to have one mean free path λ, which isn't calculated. Correlations that make electrons heavier are left out."], "structure": {"cell": {"a": 4.133, "c": 5.833}, "sites": [["Cu", "1a", 0, 0, 0], ["Cu", "4i", 0, 0.5, 0.2473], ["Zn", "1d", 0.5, 0.5, 0.5], ["Ga", "1b", 0, 0, 0.5], ["Ga", "1c", 0.5, 0.5, 0]], "relaxed_in": "r²SCAN", "starting_structure": "a calculated one from the Open Quantum Materials Database"}, "values": {"plasma_frequency_eV": 8.62, "rms_fermi_velocity_1e5_m_per_s": 12.6, "resistivity_times_mean_free_path_1e-16_ohm_m2": 8.43, "lowest_plasma_frequency_eV": 8.36, "highest_plasma_frequency_eV": 8.74, "resistivity_times_mean_free_path_along_best_axis_1e-16_ohm_m2": 8.18, "resistivity_times_mean_free_path_along_worst_axis_1e-16_ohm_m2": 8.98}, "ground_state": {"method": "r²SCAN", "program": "dft", "energy_above_hull_meV_per_atom": 32, "magnetic_order": "none"}, "notes_on_the_results": {"notes": ["The plasma frequency is 8.74 eV in the ab plane and 8.36 along c, with a root mean square of 8.62. On their own k-mesh, these sums have 0.22 states per eV and atom at the Fermi level.", "The resistivity times λ is 8.18 × 10⁻¹⁶ Ω m² in the ab plane and 8.98 along c, with a harmonic mean of 8.43."]}, "run_times": {"this_property": ["r²SCAN single point with band energies, 2 runs (8 atoms, 490 k-points): 10 s (bands at 84 k-points) and 13 s (bands at 189 k-points) on 4 vCPUs (AMD EPYC).", "r²SCAN single point with band energies, 5 runs (8 atoms, 490 k-points): from 6 s (bands at 468 k-points) to 11 s (bands at 320 k-points) on 16 vCPUs (AMD EPYC), summing to 47 s.", "BoltzTraP2, band interpolation and Boltzmann transport, 4 runs (8 atoms): from 9 s (6 bands, 468 irreducible k-points) to 20 s (6 bands, 1,224 irreducible k-points) on 4 vCPUs (Intel Xeon), summing to 53 s.", "Together these used 18 vCPU-minutes."]}}